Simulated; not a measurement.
{"formula": "Ru0.25Cr0.75Si", "space_group": "P2_13", "property": "random alloy", "of": {"alloy": "Ru1-xCrxSi", "x": 0.75}, "method": {"name": "r²SCAN on a special quasirandom cell of 64 atoms, at 0 K and without the entropy of mixing", "program": "The DFT code, and icet 4.0 for the arrangement", "known_error": "We have no test on such alloys, and in our tests on eight alloys of two metals, the mixing energy missed the measured or fitted one by 17 meV per atom on average, and by 48 in Cu–Au."}, "notes": ["In our tests on metals, r²SCAN made strong magnets' moments 14% too large on average, and gave moments to many that have no magnetic order, which can also shift a mixing energy.", "r²SCAN puts the magnetic metals Cr, Fe and Co too low in energy beside many of their compounds, so one that has been made can seem unstable, most of all where that element is among its competing phases. In our tests, the formation energies of CoSb, Co₂P, Zr₂Co, HfCo₂, FeGe, FeSi and Cr₃Si lay about 0.1 to 0.2 eV per atom above measured ones, but those of Pt's alloys with Cr or Fe (CrPt₃, FePt, FePt₃ and Fe₃Pt) lay about as far below."], "structure": {"cell": {"a": 4.647}, "sites": [[{"Ru": 0.25, "Cr": 0.75}, "4a", 0.1124, 0.1124, 0.1124], ["Si", "4a", 0.405, 0.405, 0.405]], "relaxed_in": "r²SCAN", "starting_structure": "one between the relaxed RuSi and CrSi, both begun in the structure of RuSi, which is a calculated one from the Materials Project"}, "values": {"mixing_energy_meV_per_atom": -6.6, "interaction_parameter_eV_per_shared_site": -0.07, "formation_energy_eV_per_atom": -0.298, "net_spin_moment_μB_per_atom": null, "mean_sizes_of_spin_moments_in_atomic_spheres_μB": {"Cr": 1.66}, "density_g_per_cm3": 6.11, "volume_Å3_per_atom": 12.54, "volume_above_vegards_law_percent": 0.3}, "ground_state": {"method": "r²SCAN", "program": "dft", "energy_above_hull_meV_per_atom": 55}, "notes_on_the_results": {"notes": ["The cell has no gap in r²SCAN, so HSE06 wasn't run.", "Among measured and predicted phases the hull is of Cr5Si3 (P6_3/mcm), Ru2Si3 (Pbcn) and CrSi2 (I4/mmm), and lies 62 meV per atom below the end members in this structure, from which the mixing energy is taken.", "The mixing energy takes the end members on the cell's own k-points, and would be −6.6 meV per atom with them on their usual meshes. In our tests on small cells of metals, the k-points left errors of up to 4 meV per atom in the mixing energy.", "The cell's spins were started in the ferrimagnetic order that was found for CrSi. No other start was tried, so a lower state may exist, and a real alloy's spins may be disordered. The mixing energy is taken from each end member's own lowest state, which for RuSi has no moments.", "The cell's net moment of 0.15 μB per atom doesn't count as a value, since it depends on how this one arrangement shares the atoms between the two directions of spin.", "The structure is the supercell's average, in RuSi's symmetry, and the atoms lie up to 0.15 Å from its sites. A learned potential took the relaxation's first steps, and DFT finished it.", "The formation energy is relative to antiferromagnetic bcc Cr, hcp Ru and diamond Si.", "The Cr₅Si₃ on the hull lies 29 meV per atom below a measured form, which is in space group I4/mcm (COD 1527284).", "The CrSi₂ on the hull lies 21 meV per atom below a measured form, which is in space group P6_422 (COD 1532201)."]}, "run_times": {"this_property": ["r²SCAN single point, 4 runs (8 atoms): from 2 s (108 k-points, light settings) to 4 s (432 k-points) on 4 vCPUs (AMD EPYC), summing to 13 s.", "r²SCAN relaxation (8 atoms, 250 k-points, 4 steps): 4 s on 4 vCPUs (AMD EPYC).", "r²SCAN single point with band energies, 3 runs (8 atoms, 250 k-points): from 4 s (bands at 42 k-points) to 6 s (bands at 71 k-points) on 4 vCPUs (AMD EPYC), summing to 14 s.", "The learned potential PET-OMat, first guess at the structure, which DFT may not use (8 atoms): 10 s on 4 vCPUs (AMD EPYC).", "r²SCAN single point, 9 runs (8 atoms): from 10 s (432 k-points, light settings) to 26 s (1,024 k-points, spin-polarised) on 4 vCPUs (Intel Xeon), summing to 2.6 min.", "r²SCAN single point, 18 runs: from 10 s (16 atoms, 6×6×6 k-mesh, spin-polarised, light settings) to 13 min (64 atoms, 150 k-points, spin-polarised) on 16 vCPUs (Intel Xeon), summing to 20 min.", "r²SCAN relaxation, 9 runs (spin-polarised): from 10 s (8 atoms, 432 k-points, 6 steps) to 26 min (64 atoms, 4×4×4 k-mesh, 7 steps) on 16 vCPUs (Intel Xeon), summing to 30 min.", "r²SCAN single point with band energies (8 atoms, 1,024 k-points, bands at 342 k-points, spin-polarised): 34 s on 16 vCPUs (Intel Xeon).", "The learned potential PET-OMat, relaxations of the shaken end members, with the choice of their supercell (64 atoms): 27 s on 4 vCPUs (AMD EPYC).", "icet and the learned potential PET-OMat, search for a special quasirandom structure, and its relaxation to start DFT from (64 atoms): 34 s on 4 vCPUs (AMD EPYC).", "Together these used 14 vCPU-hours.", "Its runs, timed or not, include those on its pure end members."]}}